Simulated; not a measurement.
{"formula": "CaRhSn", "space_group": "Pnma", "property": "Bader charges", "method": {"name": "r²SCAN, with Bader's analysis of the density", "program": "our DFT code", "known_error": "In our tests on over 100 crystals, our DFT code's and VASP's mean charges of an element differed by 0.01 e in the median, and by about 0.3 e at most, in perchlorates, where our DFT code's match a calculation with all the electrons."}, "notes": ["A Bader charge is not an oxidation state: in a salt it's usually smaller, and in an alloy it also counts how the atoms share the space.", "Our own script averages the atoms' charges, and gives any maximum of the density on a bond between two like atoms of a non-metal or metalloid to those atoms.", "Electrons between the atoms, as in an electride, count as an atom's unless the density has a maximum there.", "The values leave out spin–orbit coupling."], "caution": "The crystal's structure or ground state is in some doubt; see the notes after the results.", "values": {"mean_charges_e": {"Ca": 1.36, "Rh": -1.29, "Sn": -0.08}, "mean_basin_volumes_Å3": {"Ca": 13.9, "Rh": 26.6, "Sn": 24.9}}, "structure": {"cell": {"a": 7.278, "b": 4.53, "c": 7.92}, "sites": [["Ca", "4c", 0.0214, 0.25, 0.1816], ["Rh", "4c", 0.2909, 0.25, 0.8901], ["Sn", "4c", 0.1617, 0.25, 0.5726]], "relaxed_in": "r²SCAN", "starting_structure": "a calculated one from the Alexandria database"}, "ground_state": {"method": "r²SCAN", "program": "our DFT code", "energy_above_hull_meV_per_atom": 26, "magnetic_order": "none"}, "notes_on_the_results": {"notes": ["The remaining notes are on the crystal's structure and ground state.", "Started from a learned potential's guess instead, DFT relaxes the crystal into another form, with space group Pnma and 21.98 Å³ per atom, which is 26 meV per atom lower.", "The crystal lies 26 meV per atom above another structure of this formula, one from OQMD in space group Pnma too, with much the same sites."]}, "run_times": {"this_property": ["Our DFT code, r²SCAN single point with Bader charges (12 atoms, 320 k-points): 38 s on 4 vCPUs (AMD EPYC)."]}}